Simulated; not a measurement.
{"formula": "AgScP2S6", "space_group": "P-31c", "property": "point defect", "of": {"defect": "S vacancy"}, "method": {"name": "DD-RSH-CAM supercell at one k-point, with the atoms held where r²SCAN+rVV10 left them after a search in PBEsol, and corrected for its size", "program": "VASP 6.6.1, with our DFT code for the band gap and the permittivities, and pydefect 0.10.1 for the correction", "known_error": "Seven anion vacancies' levels were 0.2 eV from measured ones on average."}, "notes": ["Charges from +2 to −2 were calculated, in a supercell of 60 atoms whose images lie 10.7 Å apart. There, at one mean-value k-point, away from Γ, VASP relaxed seven defect structures with PBEsol, and then, with r²SCAN+rVV10, the best at each charge that the defect held. A relaxation stops, often at its first step in the second functional, once it is predicted to gain under 4 meV more in the first or 8 meV in the second, and that gain is counted. One that runs out of steps may have up to 50 meV left. The size correction (after Kumagai and Oba) uses a static permittivity of 5.4 to 12.4 by axis.", "The remaining notes are on the crystal's structure and ground state.", "r²SCAN+rVV10 puts Cu's and Ag's filled d levels too high, so such a compound's gap is typically 0.6 to 1.1 eV too narrow, and can close."], "structure": {"cell": {"a": 6.163, "c": 12.914}, "sites": [["Ag", "2c", "1/3", "2/3", 0.25], ["Sc", "2a", 0, 0, 0.25], ["P", "4f", "1/3", "2/3", 0.6644], ["S", "12i", 0.0303, 0.3383, 0.6209]], "relaxed_in": "r²SCAN+rVV10", "starting_structure": "a measured one from the Crystallography Open Database"}, "values": {"host_band_gap_eV": 3.57, "stable_charges": [0], "transition_levels": []}, "ground_state": {"method": "r²SCAN+rVV10", "program": "our DFT code", "energy_above_hull_meV_per_atom": 0, "magnetic_order": "none"}, "notes_on_the_results": {"notes": ["VASP then ran DD-RSH-CAM on one of the defect's structures and on the perfect cell, with the atoms held. Those are the states that were stable in r²SCAN or might become so, and the hybrid hasn't tested any other charge. The valence-band top is the perfect cell's highest level, moved by r²SCAN's step from its k-point to the true top, and the gap of 3.6 eV is DD-RSH-CAM's by our DFT code. DD-RSH-CAM's share of exact exchange falls from 100% at short range to 16% at long range, which is the inverse of the crystal's electronic permittivity, and is half way between at 0.4 Å.", "The defect is neutral at every Fermi level, with no level found in the gap. No positive state was found to be stable in the gap. No negative state was found to be stable in the gap.", "Counting from the valence-band top, the study from r²SCAN+rVV10's energies, in HSE06's gap of 3.0 eV, has no level in the gap.", "At a charge of 0, its nearest P (at first 2.03 Å away) moves about 0.3 Å inwards."]}, "run_times": {"this_property": ["Our DFT code, r²SCAN DFPT permittivity and Born charges with their ground state (20 atoms, 48 k-points, further k-points of its own for the field's response): 28 s on 16 vCPUs (AMD EPYC).", "Our DFT code, RPA@r²SCAN dielectric matrix at one q-point with its ground state (20 atoms, 4 k-points, 1,772 empty bands, 150 eV screening cutoff): 67 s on 16 vCPUs (AMD EPYC).", "Our DFT code, DD-RSH-CAM single point (20 atoms, 32 k-points): 73 s on 16 vCPUs (AMD EPYC).", "Our DFT code, DD-RSH-CAM's screened stand-in single point with band energies (20 atoms, 32 k-points, bands at 4 k-points): 2.3 min on 16 vCPUs (AMD EPYC).", "Our DFT code, r²SCAN single point, 2 runs (20 atoms): 9 s (32 k-points) and 14 s (108 k-points) on 4 vCPUs (AMD EPYC).", "Our DFT code, r²SCAN single point with band energies, 3 runs (20 atoms, 32 k-points): from 7 s (bands at 31 k-points) to 9 s (bands at 26 k-points) on 16 vCPUs (AMD EPYC), summing to 24 s.", "Our DFT code, r²SCAN single point with band energies (20 atoms, 75 k-points, bands at 4 k-points): 10 s on 4 vCPUs (AMD EPYC).", "Our DFT code, HSE06 single point with band energies (20 atoms, 32 k-points, bands at 4 k-points): 1.7 min on 16 vCPUs (AMD EPYC).", "Our DFT code, r²SCAN DFPT Γ-point phonons, permittivity and Born charges with their ground state (20 atoms, 48 k-points, further k-points of its own for the field's response): 64 s on 16 vCPUs (AMD EPYC).", "pydefect, finite-size charge corrections, 6 runs: 2 to 3 s each on 4 vCPUs, summing to 15 s.", "Its runs, timed or not, include those on the perfect crystal, and the semilocal search for the defect's structures."]}}